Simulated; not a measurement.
{"formula": "ZnIn2S4", "space_group": "Fd-3m", "property": "Seebeck coefficient against doping and temperature", "of": {"carriers": "electrons"}, "method": {"name": "Boltzmann equation at a constant relaxation time, on HSE06's bands with spin–orbit coupling, as our own script fitted them to its levels and r²SCAN's", "program": "The DFT code and BoltzTraP2 26.3.1"}, "notes": ["BoltzTraP2 interpolated the bands from 167 k-points that symmetry leaves distinct, and misses further points near the edges by about 2 meV.", "Each mass is that of one parabolic band with as many electrons and the same conductivity or Seebeck coefficient.", "While one sign of carrier conducts, the coefficient depends on how the relaxation time changes with energy, and not on its length. The second set of values has scattering in proportion to the density of states, which in doped crystals missed measurements by more, nearly always falling short, and sometimes had the wrong sign.", "Doping only moves the Fermi level in the static crystal's bands, which is crude at 10²¹ per cm³. Phonon drag and polarons are left out, and whether the crystal can be so doped or so heated isn't calculated.", "The remaining notes are on the crystal's structure and ground state.", "The gap in r²SCAN is typically 20 to 30% too narrow, by our tests."], "caution": "Some of these results are doubtful; see the notes after them.", "values": {"net_doping_per_cm3": [1e+18, 1e+19, 1e+20, 1e+21], "seebeck_coefficient_microvolt_per_K": {"300 K": [-256, -97, -64, null], "600 K": [-359, -182, -117, null], "900 K": [-458, -276, -169, null]}, "seebeck_coefficient_with_scattering_by_density_of_states_microvolt_per_K": {"300 K": [-206, -65, 54, null], "600 K": [-292, -111, 34, null], "900 K": [-351, -161, -7, null]}, "conductivity_over_relaxation_time_1e18_per_ohm_m_s": {"300 K": [0.18, 1.7, 10, null], "600 K": [0.16, 1.5, 9.7, null], "900 K": [0.13, 1.2, 9.2, null]}, "fermi_level_above_the_conduction_band_bottom_eV": {"300 K": [0.0, 0.1, 0.31, null], "600 K": [-0.08, 0.07, 0.28, null], "900 K": [-0.19, 0.0, 0.24, null]}, "conductivity_mass_in_electron_masses": {"300 K": [0.16, 0.17, 0.28, null], "600 K": [0.17, 0.18, 0.29, null], "900 K": [0.21, 0.23, 0.31, null]}, "seebeck_mass_in_electron_masses": {"300 K": [0.15, 0.16, 0.47, null], "600 K": [0.17, 0.19, 0.47, null], "900 K": [0.25, 0.28, 0.52, null]}, "highest_power_factor_over_relaxation_time_1e10_W_per_m_K2_s": {"300 K": 6.8, "600 K": 23, "900 K": 45}, "doping_at_that_power_factor_per_cm3": {"300 K": 4e+20, "600 K": 5e+20, "900 K": 6e+20}, "seebeck_coefficient_at_that_power_factor_microvolt_per_K": {"300 K": -45, "600 K": -78, "900 K": -101}, "with_a_coefficient_of_at_least_100_microvolt_per_K": {"highest_power_factor_over_relaxation_time_1e10_W_per_m_K2_s": {"300 K": 1.7, "600 K": 21}, "doping_at_that_power_factor_per_cm3": {"300 K": 6e+18, "600 K": 3e+20}, "seebeck_coefficient_at_that_power_factor_microvolt_per_K": {"300 K": -124, "600 K": -100}}, "gap_of_these_bands_eV": 2.37}, "structure": {"origin_choice": 2, "cell": {"a": 10.641}, "sites": [["Zn", "8a", 0.125, 0.125, 0.125], ["In", "16d", 0.5, 0.5, 0.5], ["S", "32e", 0.254, 0.254, 0.254]], "relaxed_in": "r²SCAN", "starting_structure": "a calculated one from the Materials Project"}, "ground_state": {"method": "r²SCAN", "program": "dft", "energy_above_hull_meV_per_atom": 0, "magnetic_order": "none"}, "notes_on_the_results": {"notes": ["The bands are r²SCAN's, corrected by a fit to HSE06's own levels at 33 k-points. Near the edges the fit misses a point that is left out of it by about 5 meV, on average.", "The bands have a gap of 2.37 eV, against a gap of 1.87 eV in r²SCAN with spin–orbit coupling.", "Within 0.3 eV of their bottom, the conduction bands have minima at Γ (one valley), at Γ (one valley, 0.27 eV higher) and at Γ (one valley, shared by 2 bands, 0.29 eV higher).", "A null Seebeck coefficient at one doping is where the Fermi level would lie over 0.5 eV beyond the gap, which wasn't calculated.", "The highest power factor is sought among the dopings of 10¹⁷ to 10²¹ per cm³ that give the coefficient the carriers' own sign, and leave the Fermi level within 0.5 eV of the gap. At 900 K it is still rising at one of those limits. At 300 and 600 K its coefficient is under 100 μV/K in size, so the carriers' own conduction of heat would leave a poor thermoelectric."], "on_the_method": {"known_error": "In our only tests with gaps over 1 eV in r²SCAN, on three oxides and TiCoSb, whose gaps reach 2.2 eV, it fell short of all 14 measured coefficients, typically by a third."}}, "run_times": {"this_property": ["r²SCAN+SOC single point with band energies, 5 runs (14 atoms, 3×3×3 k-mesh): from 7 s (bands at 7 k-points) to 48 s (bands at 107 k-points) on 16 vCPUs (AMD EPYC), summing to 1.7 min.", "r²SCAN+SOC single point with band energies (14 atoms, 3×3×3 k-mesh, bands at 3 k-points): 19 s on 4 vCPUs (AMD EPYC).", "Gaussian-process model of a hybrid's correction to the bands, 3 runs: 1 to 2 s each on 4 vCPUs (Intel Xeon), summing to 4 s.", "HSE06+SOC single point with band energies, 2 runs (14 atoms, 16 k-points, light settings): 3.0 min (bands at 12 k-points) and 3.4 min (bands at 18 k-points) on 16 vCPUs (AMD EPYC).", "BoltzTraP2, band interpolation and Boltzmann transport (14 atoms, 16 bands, 167 irreducible k-points): 6 s on 4 vCPUs (Intel Xeon).", "BoltzTraP2, band interpolation and search for valleys (14 atoms, 16 bands, 167 irreducible k-points): 8 s on 4 vCPUs (Intel Xeon).", "Together these used 2.2 vCPU-hours."]}}